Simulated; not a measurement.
{"formula": "AlPO4", "space_group": "P6_222", "property": "Seebeck coefficient against doping and temperature", "of": {"carriers": "holes"}, "method": {"name": "Boltzmann equation at a constant relaxation time, on r²SCAN's bands with spin–orbit coupling", "program": "The DFT code and BoltzTraP2 26.3.1", "known_error": "In our only tests with gaps over 1 eV in r²SCAN, on three oxides and TiCoSb, whose gaps reach 2.2 eV, it fell short of all 14 measured coefficients, typically by a third. Our checks add no k-points between the lines that a note describes, so a value can occasionally be off by several times what they show, above all where many bands cross near an edge, as in a supercell."}, "notes": ["Each mass is that of one parabolic band with as many holes and the same conductivity or Seebeck coefficient.", "The values without an axis are for grains of all orientations side by side.", "While one sign of carrier conducts, the coefficient depends on how the relaxation time changes with energy, and not on its length. The second set of values has scattering in proportion to the density of states, which in doped crystals missed measurements by more, nearly always falling short, and sometimes had the wrong sign.", "Doping only moves the Fermi level in the static crystal's bands, which is crude at 10²¹ per cm³. Phonon drag and polarons are left out, and whether the crystal can be so doped or so heated isn't calculated.", "The remaining notes are on the crystal's structure and ground state.", "A real form can lie above another if it is made at high pressure or temperature. DFT can also misrank two forms, as r²SCAN puts rutile above anatase, and hcp Co above bcc.", "The gap in r²SCAN is typically 20 to 30% too narrow, by our tests."], "caution": "Some of these results are doubtful; see the notes after them.", "values": {"net_doping_per_cm3": [1e+18, 1e+19, 1e+20, 1e+21], "seebeck_coefficient_microvolt_per_K": {"300 K": [799, 600, 402, 208], "600 K": [852, 653, 455, 256], "900 K": [878, 679, 481, 282]}, "seebeck_coefficient_with_scattering_by_density_of_states_microvolt_per_K": {"300 K": [762, 564, 368, 189], "600 K": [857, 658, 460, 266], "900 K": [886, 688, 490, 291]}, "seebeck_coefficient_by_axis_microvolt_per_K": {"a": {"300 K": [787, 588, 390, 196], "600 K": [851, 652, 454, 257], "900 K": [884, 686, 488, 290]}, "c": {"300 K": [809, 611, 413, 217], "600 K": [852, 654, 455, 256], "900 K": [872, 674, 475, 275]}}, "conductivity_over_relaxation_time_1e18_per_ohm_m_s": {"300 K": [0.0054, 0.054, 0.53, 5.1], "600 K": [0.0042, 0.042, 0.42, 4.1], "900 K": [0.0036, 0.036, 0.36, 3.5]}, "conductivity_over_relaxation_time_by_axis_1e18_per_ohm_m_s": {"a": {"300 K": [0.0037, 0.036, 0.36, 3.3], "600 K": [0.0027, 0.027, 0.27, 2.6], "900 K": [0.0023, 0.023, 0.23, 2.3]}, "c": {"300 K": [0.0088, 0.088, 0.88, 8.5], "600 K": [0.0072, 0.072, 0.72, 7.0], "900 K": [0.0061, 0.061, 0.61, 5.9]}}, "fermi_level_below_the_valence_band_top_eV": {"300 K": [-0.18, -0.12, -0.06, 0.01], "600 K": [-0.41, -0.29, -0.17, -0.05], "900 K": [-0.65, -0.48, -0.3, -0.11]}, "conductivity_mass_in_electron_masses": {"300 K": [5.3, 5.3, 5.3, 5.6], "600 K": [6.7, 6.7, 6.7, 6.9], "900 K": [7.8, 7.8, 7.9, 8.0]}, "seebeck_mass_in_electron_masses": {"300 K": [11, 11, 11, 10], "600 K": [8.0, 8.0, 8.0, 7.7], "900 K": [6.5, 6.5, 6.5, 6.3]}, "highest_power_factor_over_relaxation_time_1e10_W_per_m_K2_s": {"300 K": 22, "600 K": 27, "900 K": 28}, "doping_at_that_power_factor_per_cm3": {"300 K": 1e+21, "600 K": 1e+21, "900 K": 1e+21}, "seebeck_coefficient_at_that_power_factor_microvolt_per_K": {"300 K": 208, "600 K": 256, "900 K": 282}, "gap_of_these_bands_eV": 6.22}, "structure": {"cell": {"a": 5.122, "c": 11.27}, "sites": [["Al", "3c", 0.5, 0, 0], ["P", "3d", 0.5, 0, 0.5], ["O", "12k", 0.1939, 0.4203, 0.2441]], "relaxed_in": "r²SCAN", "starting_structure": "a measured one from the Crystallography Open Database"}, "ground_state": {"method": "r²SCAN", "program": "dft", "energy_above_hull_meV_per_atom": 14, "magnetic_order": "none"}, "notes_on_the_results": {"notes": ["The holes are so heavy that they may hop rather than move in bands, which the calculation assumes.", "The bands have a gap of 6.22 eV, against a gap of 6.23 eV without spin–orbit coupling.", "Within 0.3 eV of their top, the valence bands have maxima at Γ (one valley, shared by 2 bands), at M (3 valleys, 0.01 eV lower), at A (one valley, 0.07 eV lower), at A (one valley, 0.12 eV lower) and further off at other points. Valleys with a barrier of under 15 meV between them count as one. Where two bands cross, the interpolation can make the crossing look like a valley.", "The sums count the calculated bands' states within 1.2 eV of the band edges, with BoltzTraP2's limit on the Fermi function's argument (fd._FD_XMAX) set to 60. For the second set, our script finds the mean squared velocity at each energy in bins of 0.005 meV, on up to eight randomly shifted k-meshes.", "BoltzTraP2 interpolated the bands from 207 k-points that symmetry leaves distinct, and misses further points near the edges by about 1 meV. The crystal's lattice planes lie up to 11.3 Å apart, so each k-point near a band edge was put on a line of 16 across the zone, at right angles to those planes. As a check, the sums were repeated with lines of half as many, and with a Fourier series that is smoother from one line to the next, each time with other random shifts. That changes the given tables of Seebeck coefficients and conductivities by 3% or less, with a coefficient's size taken as at least 86 μV/K and at most 500.", "The highest power factor is sought among the dopings of 10¹⁷ to 10²¹ per cm³ that give the coefficient the carriers' own sign, and leave the Fermi level within 0.5 eV of the gap. At 300, 600 and 900 K it is still rising at one of those limits.", "The remaining notes are on the crystal's structure and ground state.", "Its volume ends 5% larger than in the measured structure from which it began, which is beyond the usual error.", "The crystal lies 14 meV per atom above another structure of this formula, a measured one (COD 9010367) in space group P3_121."]}, "run_times": {"this_property": ["r²SCAN+SOC single point with band energies, 3 runs (18 atoms, 50 k-points): from 25 s (bands at 30 k-points) to 1.9 min (bands at 141 k-points) on 16 vCPUs, summing to 2.9 min.", "BoltzTraP2, band interpolation and Boltzmann transport, 3 runs (18 atoms, 22 bands): from 42 s (207 irreducible k-points) to 44 s (115 irreducible k-points) on 4 vCPUs (AMD EPYC), summing to 2.2 min.", "BoltzTraP2, band interpolation and search for valleys (18 atoms, 22 bands, 72 irreducible k-points): 3 s on 4 vCPUs (AMD EPYC).", "Together these used 55 vCPU-minutes."]}}